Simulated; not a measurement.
{"formula": "CrNi9Al2", "space_group": "P4/mmm", "property": "electric field gradients and quadrupole couplings", "method": {"name": "r²SCAN", "program": "our DFT code", "known_error": "In our tests on 74 crystals, none a known magnet or with a U, 83 quadrupole couplings lay typically 10% from the measured ones, but small ones can be far off, and in four salts with nearly degenerate d orbitals Fe's Mössbauer splittings were mostly 1.6 to 3 times too large."}, "notes": ["The gradients are for atoms at rest. Vzz is the tensor's principal value of largest size. A coupling is the size of eQVzz/h, for the isotope's tabulated quadrupole moment Q (Stone, IAEA, INDC(NDS)-0833, 2021). A site's number counts its element's sites in the structure's order.", "The gradient at Ni1, Ni2, Ni3 and Ni4 is less sure than the known error says. In our repeats of gradients over 0.3 × 10²¹ V/m² that passed our other checks, our DFT code's and VASP's sizes differed by over a quarter at 17 of 48 sites of Ni and 12 of 44 of Ir, against 4% of all others.", "The gradients are those of the magnetic state, whose order, uneven filling of the orbitals or slight distortion can give a site a gradient or an asymmetry that the structure's symmetry forbids. Where it makes a site's atoms differ, the largest is given. An NQR line leaves out the hyperfine field of that order, which would split it.", "The remaining notes are on the crystal's structure and ground state.", "r²SCAN puts the magnetic metals Cr, Fe and Co too low in energy beside many of their compounds, so one that has been made can seem unstable, most of all where that element is among its competing phases.", "r²SCAN can give a metal moments that are too large, or that the real one lacks, and can choose the wrong order."], "caution": "Some of these results are doubtful; see the notes after them.", "structure": {"cell": {"a": 3.523, "c": 10.562}, "sites": [["Cr", "1a", 0, 0, 0], ["Ni", "1c", 0.5, 0.5, 0], ["Ni", "2e", 0, 0.5, 0.5], ["Ni", "2h", 0.5, 0.5, 0.3333], ["Ni", "4i", 0, 0.5, 0.1654], ["Al", "2g", 0, 0, 0.3346]], "relaxed_in": "r²SCAN", "starting_structure": "a calculated one, made by putting other elements into a structure from the Materials Project or the Crystallography Open Database and relaxing it with the learned potential PET-OMat"}, "values": {"sites": {"Cr": {"Vzz_1e21_V_per_m2": 1.03, "asymmetry": 0.0, "isotope": "53Cr", "quadrupole_coupling_size_MHz": 3.75, "highest_NQR_line_MHz": 1.87}, "Ni1": {"Vzz_1e21_V_per_m2": -3.4, "asymmetry": 0.0, "isotope": "61Ni", "quadrupole_coupling_size_MHz": 13.3, "highest_NQR_line_MHz": 6.65}, "Ni2": {"Vzz_1e21_V_per_m2": -1.93, "asymmetry": 0.73, "isotope": "61Ni", "quadrupole_coupling_size_MHz": 7.56, "highest_NQR_line_MHz": 4.1}, "Ni3": {"Vzz_1e21_V_per_m2": -1.55, "asymmetry": 0.0, "isotope": "61Ni", "quadrupole_coupling_size_MHz": 6.05, "highest_NQR_line_MHz": 3.03}, "Ni4": {"Vzz_1e21_V_per_m2": -2.4, "asymmetry": 0.38, "isotope": "61Ni", "quadrupole_coupling_size_MHz": 9.41, "highest_NQR_line_MHz": 4.82}, "Al": {"Vzz_1e21_V_per_m2": -0.04}}}, "ground_state": {"method": "r²SCAN", "program": "our DFT code", "energy_above_hull_meV_per_atom": 4, "magnetic_order": "ferrimagnetic"}, "notes_on_the_results": {"notes": ["By Löwdin's projections, Al's p orbital along the axis of Vzz holds 0.87 electrons, and the two across it 0.85 each on average. These counts move charge from anions to cations, so they compare only between sites with like neighbours, and to about 0.03 electron. In our tests an imbalance of under 0.2 electron followed the gradient poorly.", "At Cr, Ni1, Ni2, Ni3 and Ni4, a coarser mesh of k-points may change the gradient by up to a quarter, or by 0.04 × 10²¹ V/m² where it is small.", "At Al the asymmetry comes out as 0.00, with Vzz along c, and 27Al's coupling and highest NQR line as 0.13 and 0.039 MHz. Only Vzz is given as a value, and it shows only that the gradient is near zero, since in a metal so small a one may be mostly the k-mesh's noise."]}, "run_times": {"this_property": ["Our DFT code, r²SCAN single point with electric field gradients, 2 runs (12 atoms, spin-polarised): 42 s (726 k-points) and 74 s (1,352 k-points) on 16 vCPUs (AMD EPYC).", "Our DFT code, r²SCAN single point (12 atoms, 726 k-points, spin-polarised): 50 s on 16 vCPUs (AMD EPYC).", "Together these used 44 vCPU-minutes."]}}